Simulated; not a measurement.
{"formula": "BiCr3(BO3)4", "space_group": "R32", "property": "a calculation that gave no result", "of": {"calculation": "magnetocrystalline anisotropy", "settings": {"functional": "r2SCAN", "self-consistent": false}}, "method": {"name": "magnetocrystalline anisotropy, for the crystal as relaxed in r²SCAN+U (U = 1 eV on Cr)", "program": "dft"}, "notes": ["The remaining notes are on the crystal's structure and ground state.", "In our tests on oxides, the gap in r²SCAN with a U missed measured ones by 0.5 eV on average, and was about as often too wide as too narrow.", "With spin–orbit coupling a gap in r²SCAN+U is usually too narrow, so it needn't be nearer the real one than the gap without.", "r²SCAN+U can choose the wrong magnetic order, or give one to a crystal that really has none."], "structure": {"cell": {"a": 9.535, "c": 7.522}, "sites": [["Bi", "3a", 0, 0, 0], ["Cr", "9d", 0.5562, 0, 0], ["B", "3b", 0, 0, 0.5], ["B", "9e", 0.4431, 0, 0.5], ["O", "9e", 0.5879, 0, 0.5], ["O", "9e", 0.8552, 0, 0.5], ["O", "18f", 0.03, 0.218, 0.185]], "relaxed_in": "r²SCAN+U (U = 1 eV on Cr)", "starting_structure": "a calculated one from the Alexandria database"}, "ground_state": {"method": "r²SCAN+U", "program": "dft", "energy_above_hull_meV_per_atom": 7, "magnetic_order": "ferromagnetic"}, "notes_on_the_results": {"notes": ["The anisotropy is not settled, since the spins' response to spin–orbit coupling comes out unstable. An unstable response may be the method's fault, or the calculated collinear order may be no minimum."]}, "run_times": {"this_calculation": ["r²SCAN single point with force-theorem magnetic anisotropy, stopped by an error, 3 runs (20 atoms, 54 k-points, spin-polarised): 29 to 37 s each on 16 vCPUs (AMD EPYC), summing to 99 s."]}}